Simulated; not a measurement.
{"formula": "Ti12In3Al", "space_group": "P4/mmm", "property": "plasma frequency and Fermi velocity", "method": {"name": "r²SCAN", "program": "The DFT code and BoltzTraP2 26.3.1", "known_error": "In our tests on 28 metals, its plasma frequencies missed the measured ones by 13% in the median and were mostly too high, most of all in the magnets Fe and FeSn, at 1.7 and 2.6 times the measured."}, "notes": ["BoltzTraP2 interpolated the bands from 1224 irreducible k-points. The sums over the Fermi surface are at 300 K, without spin–orbit coupling. The plasma frequency is Drude's, unscreened. All electrons are taken to have one mean free path λ, which isn't calculated. Correlations that make electrons heavier are left out.", "These are the figures of the magnetic order that is given, and can change much with that order.", "The remaining notes are on the crystal's structure and ground state.", "r²SCAN can give a metal moments that are too large, or that the real one lacks, and can choose the wrong order."], "values": {"plasma_frequency_eV": 2.64, "rms_fermi_velocity_1e5_m_per_s": 2.59, "resistivity_times_mean_free_path_1e-16_ohm_m2": 20.0, "lowest_plasma_frequency_eV": 2.17, "highest_plasma_frequency_eV": 2.85, "resistivity_times_mean_free_path_along_best_axis_1e-16_ohm_m2": 17.2, "resistivity_times_mean_free_path_along_worst_axis_1e-16_ohm_m2": 29.6, "spin_polarisation_of_current_percent": 6}, "structure": {"cell": {"a": 4.202, "c": 16.554}, "sites": [["Ti", "1a", 0, 0, 0], ["Ti", "1b", 0, 0, 0.5], ["Ti", "2g", 0, 0, 0.2566], ["Ti", "4i", 0, 0.5, 0.1279], ["Ti", "4i", 0, 0.5, 0.3828], ["In", "1c", 0.5, 0.5, 0], ["In", "2h", 0.5, 0.5, 0.2548], ["Al", "1d", 0.5, 0.5, 0.5]], "relaxed_in": "r²SCAN", "starting_structure": "a calculated one from the Alexandria database"}, "ground_state": {"method": "r²SCAN", "program": "dft", "energy_above_hull_meV_per_atom": 19, "magnetic_order": "ferromagnetic"}, "notes_on_the_results": {"notes": ["The plasma frequency is 2.85 eV in the ab plane and 2.17 along c, with a root mean square of 2.64.", "The resistivity times λ is 17.2 × 10⁻¹⁶ Ω m² in the ab plane and 29.6 along c, with a harmonic mean of 20.0.", "The mean plasma frequency is 1.93 eV for the majority spin and 1.81 eV for the minority spin, which add in squares. In these sums the two spins have 0.41 and 0.31 states per eV and atom, with root-mean-square velocities of 2.50 and 2.70 × 10⁵ m/s. With one relaxation time, the current's spin polarisation is 6%, in favour of the majority spin."]}, "run_times": {"this_property": ["r²SCAN single point with band energies, 12 runs (16 atoms, 726 k-points, spin-polarised): from 44 s (bands at 40 k-points) to 1.7 min (bands at 320 k-points) on 16 vCPUs (AMD EPYC), summing to 15 min.", "BoltzTraP2, band interpolation and Boltzmann transport, 5 runs (16 atoms, 25 bands): from 5 s (40 irreducible k-points) to 19 s (1,224 irreducible k-points) on 4 vCPUs (AMD EPYC), summing to 48 s.", "Together these used 4.0 vCPU-hours."]}}